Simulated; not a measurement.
{"formula": "Ti2TaPt3", "space_group": "Imma", "property": "Bader charges", "method": {"name": "r²SCAN, with Bader's analysis of the density", "program": "our DFT code", "known_error": "In our tests on over 100 crystals, our DFT code's and VASP's mean charges of an element differed by 0.01 e in the median, and by about 0.3 e at most, in perchlorates, where our DFT code's match a calculation with all the electrons."}, "notes": ["A Bader charge is not an oxidation state: in a salt it's usually smaller, and in an alloy it also counts how the atoms share the space.", "Our own script averages the atoms' charges, and gives any maximum of the density on a bond between two like atoms of a non-metal or metalloid to those atoms.", "Electrons between the atoms, as in an electride, count as an atom's unless the density has a maximum there.", "The values leave out spin–orbit coupling.", "The remaining notes are on the crystal's structure and ground state.", "r²SCAN can give a metal moments that are too large, or that the real one lacks, and can choose the wrong order."], "caution": "The crystal's structure or ground state is in some doubt; see the notes after the results.", "values": {"mean_charges_e": {"Ti": 1.41, "Ta": 1.13, "Pt": -1.31}, "mean_basin_volumes_Å3": {"Ti": 9.8, "Ta": 13.7, "Pt": 20.1}}, "structure": {"cell": {"a": 3.974, "b": 7.929, "c": 11.888}, "sites": [["Ti", "4e", 0, 0.25, 0.1659], ["Ti", "4e", 0, 0.25, 0.5025], ["Ta", "4e", 0, 0.25, 0.8313], ["Pt", "4a", 0, 0, 0], ["Pt", "8h", 0, 0.0047, 0.3339]], "relaxed_in": "r²SCAN", "starting_structure": "a calculated one from the Alexandria database"}, "ground_state": {"method": "r²SCAN", "program": "our DFT code", "energy_above_hull_meV_per_atom": 22, "magnetic_order": "ferromagnetic", "kind_of_order_is_decided_in_this_method": false}, "notes_on_the_results": {"notes": ["The remaining notes are on the crystal's structure and ground state.", "The magnetic order is undecided, since the lowest states are too close to rank with confidence."]}, "run_times": {"this_property": ["Our DFT code, r²SCAN single point with Bader charges (12 atoms, 540 k-points, spin-polarised): 62 s on 16 vCPUs (AMD EPYC)."]}}